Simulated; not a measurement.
{"series": "On amorphous HfOF₂, HL hands one L to one Hf atom, and leaves with one of the surface's halogen atoms", "what_changes": "the ligand L", "about": "These values are gathered from the members' own records, and the series may have further members that aren't given here. A pair of members is compared in the methods that have both. The methods disagree on it if two put it in opposite orders, each by more than any stated margin, and it's otherwise too close to tell if one is within that margin. Signs are counted likewise. A percentage is null where the mean size is within the margin. Agreement between methods doesn't show that they're right.", "quantities": [{"quantity": "the barrier from the lowest earlier minimum on the surface to the saddle, in eV", "methods_and_checks": ["A model of a step in thermal atomic layer etching. Materials and reagents are varied systematically, so this pair needn't be a known or workable etch. A star marks what is bound to the surface. Each gas is the one written molecule, though some would condense or form dimers, as those of Al and Ga do strongly. Plane-wave PAW DFT on slabs in the DFT code, with no zero-point terms. A learned potential proposed the structures, r²SCAN+rVV10 converged them, and any other method is a single point on those. This sort missed our check against the temperatures at which chlorosilanes begin to exchange Cl for F on fluoride powders, which tests only an order. Over 14 cases, the path's highest point over the free reagent in r²SCAN+rVV10 put 16 of 22 like pairs (73%) in the measured order, where the mark was 75% and chance gives 50%. No other reagent or sort of surface was tested. Si(CH₃)₄, which doesn't react, lay above SiCl₄ on 5 of the 5 fluorides that have both values, where the mark was 5 of 6. No single step's measured barrier was found. RPBE has no dispersion term, so can put a state that dispersion binds, as it does a large adsorbed molecule, far too high. The methods' agreement is therefore also counted without it. A search with twice the effort and another seed led DFT to a highest saddle or a product over 0.1 eV lower in 8 of 28 repeated cases (by up to 1.19 eV), and to another sort of outcome in 3. On bare oxides alone, it found a lower one in 4 of 7. "], "members": [{"member": "Cl", "note": "F* + HCl → Cl* + HF. H goes to a terminal F of the same Hf atom. In r²SCAN+rVV10 this path's own products lie 0.2 eV above the saddle. Its starting surface lies 0.2 eV above its lowest form. Its own record lists a doubt. It counts from the gas bound at another site.", "r²SCAN+rVV10": 0.64, "HSE06-D3(BJ)": 0.68, "rev-vdW-DF2": 0.64, "RPBE": 0.57, "ωB97M-V": 0.72}, {"member": "hfac", "note": "F* + Hhfac → hfac* + HF. hfac is hexafluoroacetylacetonate. H goes to a bridging F of the same Hf atom. In r²SCAN+rVV10 this path's own products lie 0.4 eV above the saddle. No path was converged up to one of its minima, so a higher saddle may lie there. Its starting surface lies 0.2 eV above its lowest form. Its own record lists a doubt. It counts from the gas bound at another site.", "r²SCAN+rVV10": 1.37, "HSE06-D3(BJ)": 1.45, "rev-vdW-DF2": 1.34, "RPBE": 1.23, "ωB97M-V": 1.45}], "agreement": {"margin": 0.03, "all methods but RPBE": {"on_each_member's_sign": {"agree": 2, "disagree": 0}, "on_each_pair's_order": {"agree": 1, "disagree": 0}}, "all methods": {"on_each_member's_sign": {"agree": 2, "disagree": 0}, "on_each_pair's_order": {"agree": 1, "disagree": 0}}, "HSE06-D3(BJ) against r²SCAN+rVV10": {"on_each_member's_sign": {"agree": 2, "disagree": 0}, "on_each_pair's_order": {"agree": 1, "disagree": 0}, "mean_difference": 0.06, "mean_absolute_difference_as_percent_of_the_mean_size": 6.0, "mean_absolute_difference_in_changes_between_members_as_percent_of_their_mean_size": 5.5}, "rev-vdW-DF2 against r²SCAN+rVV10": {"on_each_member's_sign": {"agree": 2, "disagree": 0}, "on_each_pair's_order": {"agree": 1, "disagree": 0}, "mean_difference": -0.015, "mean_absolute_difference_as_percent_of_the_mean_size": 1.5, "mean_absolute_difference_in_changes_between_members_as_percent_of_their_mean_size": 4.1}, "ωB97M-V against r²SCAN+rVV10": {"on_each_member's_sign": {"agree": 2, "disagree": 0}, "on_each_pair's_order": {"agree": 1, "disagree": 0}, "mean_difference": 0.08, "mean_absolute_difference_as_percent_of_the_mean_size": 8.0, "mean_absolute_difference_in_changes_between_members_as_percent_of_their_mean_size": 0.0}, "RPBE against r²SCAN+rVV10": {"on_each_member's_sign": {"agree": 2, "disagree": 0}, "on_each_pair's_order": {"agree": 1, "disagree": 0}, "mean_difference": -0.105, "mean_absolute_difference_as_percent_of_the_mean_size": 10.4, "mean_absolute_difference_in_changes_between_members_as_percent_of_their_mean_size": 9.6}}}, {"quantity": "the saddle's energy from the gas, in eV", "methods_and_checks": ["A model of a step in thermal atomic layer etching. Materials and reagents are varied systematically, so this pair needn't be a known or workable etch. A star marks what is bound to the surface. Each gas is the one written molecule, though some would condense or form dimers, as those of Al and Ga do strongly. Plane-wave PAW DFT on slabs in the DFT code, with no zero-point terms. A learned potential proposed the structures, r²SCAN+rVV10 converged them, and any other method is a single point on those. This sort missed our check against the temperatures at which chlorosilanes begin to exchange Cl for F on fluoride powders, which tests only an order. Over 14 cases, the path's highest point over the free reagent in r²SCAN+rVV10 put 16 of 22 like pairs (73%) in the measured order, where the mark was 75% and chance gives 50%. No other reagent or sort of surface was tested. Si(CH₃)₄, which doesn't react, lay above SiCl₄ on 5 of the 5 fluorides that have both values, where the mark was 5 of 6. No single step's measured barrier was found. RPBE has no dispersion term, so can put a state that dispersion binds, as it does a large adsorbed molecule, far too high. The methods' agreement is therefore also counted without it. A search with twice the effort and another seed led DFT to a highest saddle or a product over 0.1 eV lower in 8 of 28 repeated cases (by up to 1.19 eV), and to another sort of outcome in 3. On bare oxides alone, it found a lower one in 4 of 7. "], "members": [{"member": "Cl", "note": "F* + HCl → Cl* + HF. H goes to a terminal F of the same Hf atom. In r²SCAN+rVV10 this path's own products lie 0.2 eV above the saddle. Its starting surface lies 0.2 eV above its lowest form. Its own record lists a doubt.", "r²SCAN+rVV10": 0.07, "HSE06-D3(BJ)": 0.15, "rev-vdW-DF2": 0.16, "RPBE": 0.51, "ωB97M-V": 0.21}, {"member": "hfac", "note": "F* + Hhfac → hfac* + HF. hfac is hexafluoroacetylacetonate. H goes to a bridging F of the same Hf atom. In r²SCAN+rVV10 this path's own products lie 0.4 eV above the saddle. No path was converged up to one of its minima, so a higher saddle may lie there. Its starting surface lies 0.2 eV above its lowest form. Its own record lists a doubt.", "r²SCAN+rVV10": -0.48, "HSE06-D3(BJ)": -0.17, "rev-vdW-DF2": -0.08, "RPBE": 1.21, "ωB97M-V": -0.36}], "agreement": {"margin": 0.03, "all methods but RPBE": {"on_each_member's_sign": {"agree": 2, "disagree": 0}, "on_each_pair's_order": {"agree": 1, "disagree": 0}}, "all methods": {"on_each_member's_sign": {"agree": 1, "disagree": 1}, "on_each_pair's_order": {"agree": 0, "disagree": 1}}, "HSE06-D3(BJ) against r²SCAN+rVV10": {"on_each_member's_sign": {"agree": 2, "disagree": 0}, "on_each_pair's_order": {"agree": 1, "disagree": 0}, "mean_difference": 0.195, "mean_absolute_difference_as_percent_of_the_mean_size": 70.9, "mean_absolute_difference_in_changes_between_members_as_percent_of_their_mean_size": 41.8}, "rev-vdW-DF2 against r²SCAN+rVV10": {"on_each_member's_sign": {"agree": 2, "disagree": 0}, "on_each_pair's_order": {"agree": 1, "disagree": 0}, "mean_difference": 0.245, "mean_absolute_difference_as_percent_of_the_mean_size": 89.1, "mean_absolute_difference_in_changes_between_members_as_percent_of_their_mean_size": 56.4}, "ωB97M-V against r²SCAN+rVV10": {"on_each_member's_sign": {"agree": 2, "disagree": 0}, "on_each_pair's_order": {"agree": 1, "disagree": 0}, "mean_difference": 0.13, "mean_absolute_difference_as_percent_of_the_mean_size": 47.3, "mean_absolute_difference_in_changes_between_members_as_percent_of_their_mean_size": 3.6}, "RPBE against r²SCAN+rVV10": {"on_each_member's_sign": {"agree": 1, "disagree": 1}, "on_each_pair's_order": {"agree": 0, "disagree": 1}, "mean_difference": 1.06, "mean_absolute_difference_as_percent_of_the_mean_size": 387.3, "mean_absolute_difference_in_changes_between_members_as_percent_of_their_mean_size": 227.3}}}, {"quantity": "the adsorption energy, in eV", "methods_and_checks": ["A model of a step in thermal atomic layer etching. Materials and reagents are varied systematically, so this pair needn't be a known or workable etch. A star marks what is bound to the surface. Each gas is the one written molecule, though some would condense or form dimers, as those of Al and Ga do strongly. Plane-wave PAW DFT on slabs in the DFT code, with no zero-point terms. A learned potential proposed the structures, r²SCAN+rVV10 converged them, and any other method is a single point on those. This sort missed our check against the temperatures at which chlorosilanes begin to exchange Cl for F on fluoride powders, which tests only an order. Over 14 cases, the path's highest point over the free reagent in r²SCAN+rVV10 put 16 of 22 like pairs (73%) in the measured order, where the mark was 75% and chance gives 50%. No other reagent or sort of surface was tested. Si(CH₃)₄, which doesn't react, lay above SiCl₄ on 5 of the 5 fluorides that have both values, where the mark was 5 of 6. No single step's measured barrier was found. RPBE has no dispersion term, so can put a state that dispersion binds, as it does a large adsorbed molecule, far too high. The methods' agreement is therefore also counted without it. A search with twice the effort and another seed led DFT to a highest saddle or a product over 0.1 eV lower in 8 of 28 repeated cases (by up to 1.19 eV), and to another sort of outcome in 3. On bare oxides alone, it found a lower one in 4 of 7. "], "members": [{"member": "Cl", "note": "F* + HCl → Cl* + HF. Its starting surface lies 0.2 eV above its lowest form. Its own record lists a doubt.", "r²SCAN+rVV10": -0.58, "HSE06-D3(BJ)": -0.53, "rev-vdW-DF2": -0.48, "RPBE": -0.06, "ωB97M-V": -0.51}, {"member": "hfac", "note": "F* + Hhfac → hfac* + HF. hfac is hexafluoroacetylacetonate. Its starting surface lies 0.2 eV above its lowest form. Its own record lists a doubt.", "r²SCAN+rVV10": -1.85, "HSE06-D3(BJ)": -1.62, "rev-vdW-DF2": -1.42, "RPBE": -0.01, "ωB97M-V": -1.81}], "agreement": {"margin": 0.03, "all methods but RPBE": {"on_each_member's_sign": {"agree": 2, "disagree": 0}, "on_each_pair's_order": {"agree": 1, "disagree": 0}}, "all methods": {"on_each_member's_sign": {"agree": 1, "disagree": 0, "too_close_to_tell": 1}, "on_each_pair's_order": {"agree": 0, "disagree": 1}}, "HSE06-D3(BJ) against r²SCAN+rVV10": {"on_each_member's_sign": {"agree": 2, "disagree": 0}, "on_each_pair's_order": {"agree": 1, "disagree": 0}, "mean_difference": 0.14, "mean_absolute_difference_as_percent_of_the_mean_size": 11.5, "mean_absolute_difference_in_changes_between_members_as_percent_of_their_mean_size": 14.2}, "rev-vdW-DF2 against r²SCAN+rVV10": {"on_each_member's_sign": {"agree": 2, "disagree": 0}, "on_each_pair's_order": {"agree": 1, "disagree": 0}, "mean_difference": 0.265, "mean_absolute_difference_as_percent_of_the_mean_size": 21.8, "mean_absolute_difference_in_changes_between_members_as_percent_of_their_mean_size": 26.0}, "ωB97M-V against r²SCAN+rVV10": {"on_each_member's_sign": {"agree": 2, "disagree": 0}, "on_each_pair's_order": {"agree": 1, "disagree": 0}, "mean_difference": 0.055, "mean_absolute_difference_as_percent_of_the_mean_size": 4.5, "mean_absolute_difference_in_changes_between_members_as_percent_of_their_mean_size": 2.4}, "RPBE against r²SCAN+rVV10": {"on_each_member's_sign": {"agree": 1, "disagree": 0, "too_close_to_tell": 1}, "on_each_pair's_order": {"agree": 0, "disagree": 1}, "mean_difference": 1.18, "mean_absolute_difference_as_percent_of_the_mean_size": 97.1, "mean_absolute_difference_in_changes_between_members_as_percent_of_their_mean_size": 103.9}}}, {"quantity": "the reaction energy, in eV", "methods_and_checks": ["A model of a step in thermal atomic layer etching. Materials and reagents are varied systematically, so this pair needn't be a known or workable etch. A star marks what is bound to the surface. Each gas is the one written molecule, though some would condense or form dimers, as those of Al and Ga do strongly. Plane-wave PAW DFT on slabs in the DFT code, with no zero-point terms. A learned potential proposed the structures, r²SCAN+rVV10 converged them, and any other method is a single point on those. This sort missed our check against the temperatures at which chlorosilanes begin to exchange Cl for F on fluoride powders, which tests only an order. Over 14 cases, the path's highest point over the free reagent in r²SCAN+rVV10 put 16 of 22 like pairs (73%) in the measured order, where the mark was 75% and chance gives 50%. No other reagent or sort of surface was tested. Si(CH₃)₄, which doesn't react, lay above SiCl₄ on 5 of the 5 fluorides that have both values, where the mark was 5 of 6. No single step's measured barrier was found. RPBE has no dispersion term, so can put a state that dispersion binds, as it does a large adsorbed molecule, far too high. The methods' agreement is therefore also counted without it. A search with twice the effort and another seed led DFT to a highest saddle or a product over 0.1 eV lower in 8 of 28 repeated cases (by up to 1.19 eV), and to another sort of outcome in 3. On bare oxides alone, it found a lower one in 4 of 7. "], "members": [{"member": "Cl", "note": "F* + HCl → Cl* + HF. The surfaces before and after are each in the lowest form that was found with the ligand on that atom, and not the path's own. Any moves count from a rebuilt surface, 0.24 eV below the prepared one in r²SCAN+rVV10, in which the Hf atom has moved 2.1 Å and has 6 F and 1 O as neighbours. r²SCAN+rVV10 chose those forms, and in RPBE the path's own starting surface is lower, and in RPBE the path's own product is lower. Its own record lists a doubt.", "r²SCAN+rVV10": 0.25, "rev-vdW-DF2": 0.26, "RPBE": 0.31, "HSE06-D3(BJ)": 0.15, "ωB97M-V": 0.23}, {"member": "hfac", "note": "F* + Hhfac → hfac* + HF. hfac is hexafluoroacetylacetonate. The surfaces before and after are each in the lowest form that was found with the ligand on that atom, and not the path's own. In that form, 1 of the surface's own F has gone to a new site, and that state's energy includes this, on which the methods can differ much. Any moves count from a rebuilt surface, 0.24 eV below the prepared one in r²SCAN+rVV10, in which the Hf atom has moved 2.1 Å and has 6 F and 1 O as neighbours. r²SCAN+rVV10 chose those forms, and in RPBE the path's own starting surface is lower. Its own record lists a doubt.", "r²SCAN+rVV10": -0.41, "rev-vdW-DF2": -0.32, "RPBE": 0.06, "HSE06-D3(BJ)": -0.45, "ωB97M-V": -0.45}], "agreement": {"margin": 0.03, "all methods but RPBE": {"on_each_member's_sign": {"agree": 2, "disagree": 0}, "on_each_pair's_order": {"agree": 1, "disagree": 0}}, "all methods": {"on_each_member's_sign": {"agree": 1, "disagree": 1}, "on_each_pair's_order": {"agree": 1, "disagree": 0}}, "rev-vdW-DF2 against r²SCAN+rVV10": {"on_each_member's_sign": {"agree": 2, "disagree": 0}, "on_each_pair's_order": {"agree": 1, "disagree": 0}, "mean_difference": 0.05, "mean_absolute_difference_as_percent_of_the_mean_size": 15.2, "mean_absolute_difference_in_changes_between_members_as_percent_of_their_mean_size": 12.1}, "HSE06-D3(BJ) against r²SCAN+rVV10": {"on_each_member's_sign": {"agree": 2, "disagree": 0}, "on_each_pair's_order": {"agree": 1, "disagree": 0}, "mean_difference": -0.07, "mean_absolute_difference_as_percent_of_the_mean_size": 21.2, "mean_absolute_difference_in_changes_between_members_as_percent_of_their_mean_size": 9.1}, "ωB97M-V against r²SCAN+rVV10": {"on_each_member's_sign": {"agree": 2, "disagree": 0}, "on_each_pair's_order": {"agree": 1, "disagree": 0}, "mean_difference": -0.03, "mean_absolute_difference_as_percent_of_the_mean_size": 9.1, "mean_absolute_difference_in_changes_between_members_as_percent_of_their_mean_size": 3.0}, "RPBE against r²SCAN+rVV10": {"on_each_member's_sign": {"agree": 1, "disagree": 1}, "on_each_pair's_order": {"agree": 1, "disagree": 0}, "mean_difference": 0.265, "mean_absolute_difference_as_percent_of_the_mean_size": 80.3, "mean_absolute_difference_in_changes_between_members_as_percent_of_their_mean_size": 62.1}}}]}